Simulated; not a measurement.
{"formula": "Ba2YZrO6", "space_group": "C2/m", "property": "magnetic moments under pressure", "method": {"name": "r²SCAN, from cells of slightly less and more volume with the shape and atoms relaxed, at 0 K", "program": "dft", "known_error": "In our tests of r²SCAN on three strongly magnetic metals, the net moment's fall with pressure was within 12% of the measured one in two of them, but three times too small in YFe₂, and in 29 crystals whose d ln m/d ln V was 1 or more, another meta-GGA found no magnetic order in half, and typically differed by a factor of two in the rest."}, "notes": ["The remaining notes are on the crystal's structure and ground state.", "r²SCAN can give a metal moments that are too large, or that the real one lacks, and can choose the wrong order."], "caution": "Some of these results are doubtful; see the notes after them.", "values": {"log_moment_slope_with_log_volume": 0.5, "hydrostatic_bulk_modulus_GPa": 122}, "structure": {"cell": {"a": 10.52, "b": 6.071, "c": 6.112, "beta": 125.37}, "sites": [["Ba", "4i", 0.2495, 0, 0.7459], ["Y", "2a", 0, 0, 0], ["Zr", "2d", 0, 0.5, 0.5], ["O", "4i", 0.2588, 0, 0.2012], ["O", "8j", 0.0307, 0.2577, 0.2898]], "relaxed_in": "r²SCAN", "starting_structure": "a calculated one from the Alexandria database"}, "ground_state": {"method": "r²SCAN", "program": "dft", "energy_above_hull_meV_per_atom": 84, "magnetic_order": "ferromagnetic"}, "notes_on_the_results": {"notes": ["With 2% less and more volume (steps of 0.02 in ln V), and the shape and atoms relaxed, in the same magnetic order, the pressure changes by +2.52 and −2.34 GPa, which is a bulk modulus of 122 GPa. Each 1% of volume changes a by 0.33%, b by 0.38% and c by 0.26%, and the angles too.", "The integral of the spin density's size, which is 0.12 μB per atom, changes by −0.99% when squeezed and by +0.99% when stretched, so d ln m/d ln V is 0.50. The net moment doesn't change.", "Its elastic constants didn't settle whether the structure is mechanically stable, and these results are for it with its symmetry kept.", "The remaining notes are on the crystal's structure and ground state.", "The crystal's carriers and moments are those of holes in its anions' p bands. A functional without exact exchange spreads such holes too far, and so can a hybrid on the same symmetric structure. A real crystal would probably trap them, on single anions or in bonds between two, and not be a magnetic metal."]}, "run_times": {"this_property": ["r²SCAN relaxation in a fixed cell, 9 runs (10 atoms, 8×8×8 k-mesh, spin-polarised): from 18 s (3 steps) to 37 s (4 steps) on 16 vCPUs (AMD EPYC), summing to 3.8 min."]}}